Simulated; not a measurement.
{"formula": "CrRu6Al5", "space_group": "Cmmm", "property": "plasma frequency and Fermi velocity", "method": {"name": "r²SCAN", "program": "The DFT code and BoltzTraP2 26.3.1", "known_error": "In our tests on 28 metals, its plasma frequencies missed the measured ones by 13% in the median and were mostly too high, most of all in the magnets Fe and FeSn, at 1.7 and 2.6 times the measured."}, "notes": ["BoltzTraP2 interpolated the bands from 4048 irreducible k-points. The sums over the Fermi surface are at 300 K, without spin–orbit coupling. The plasma frequency is Drude's, unscreened. All electrons are taken to have one mean free path λ, which isn't calculated. Correlations that make electrons heavier are left out.", "The remaining notes are on the crystal's structure and ground state.", "r²SCAN puts the magnetic metals Cr, Fe and Co too low in energy beside many of their compounds, so one that has been made can seem unstable, most of all where that element is among its competing phases."], "structure": {"cell": {"a": 4.203, "b": 12.605, "c": 5.954}, "sites": [["Cr", "2a", 0, 0, 0], ["Ru", "4l", 0, 0.5, 0.2453], ["Ru", "8n", 0, 0.1642, 0.2486], ["Al", "2d", 0, 0, 0.5], ["Al", "4i", 0, 0.3322, 0], ["Al", "4j", 0, 0.334, 0.5]], "relaxed_in": "r²SCAN", "starting_structure": "a calculated one from the Alexandria database"}, "values": {"plasma_frequency_eV": 4.15, "rms_fermi_velocity_1e5_m_per_s": 3.99, "resistivity_times_mean_free_path_1e-16_ohm_m2": 13.0, "lowest_plasma_frequency_eV": 3.71, "highest_plasma_frequency_eV": 4.49, "resistivity_times_mean_free_path_along_best_axis_1e-16_ohm_m2": 11.1, "resistivity_times_mean_free_path_along_worst_axis_1e-16_ohm_m2": 15.1}, "ground_state": {"method": "r²SCAN", "program": "dft", "energy_above_hull_meV_per_atom": 2, "magnetic_order": "none"}, "notes_on_the_results": {"notes": ["The plasma frequency is 4.49 eV along c, 4.20 along a and 3.71 along b, with a root mean square of 4.15. On their own k-mesh, these sums have 0.54 states per eV and atom at the Fermi level.", "The resistivity times λ is 11.1 × 10⁻¹⁶ Ω m² along c, 13.4 along a and 15.1 along b, with a harmonic mean of 13.0."]}, "run_times": {"this_property": ["r²SCAN single point with band energies, 13 runs (12 atoms, 320 k-points): from 10 s (bands at 99 k-points) to 22 s (bands at 1,012 k-points) on 16 vCPUs (AMD EPYC), summing to 3.7 min.", "BoltzTraP2, band interpolation and Boltzmann transport, 4 runs (12 atoms, 8 bands): from 5 s (99 irreducible k-points) to 15 s (1,530 irreducible k-points) on 4 vCPUs (AMD EPYC), summing to 32 s.", "BoltzTraP2, band interpolation and Boltzmann transport (12 atoms, 8 bands, 4,048 irreducible k-points): 73 s on 32 vCPUs (AMD EPYC).", "Together these used 1.7 vCPU-hours."]}}